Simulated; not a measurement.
{"material": "amorphous Ge₃₉As₂₆Te₃₅", "family": "selector and phase-change alloys", "design": {"base": "Ge", "second": "Te", "second_percent": 35, "third": "As", "third_percent": 26, "fourth": null, "fourth_percent": 0}, "nominal_atomic_percent": {"As": 26.0, "Ge": 39.0, "Te": 35.0}, "method": "One cell of this glass, which learned potentials quenched from the melt and DFT then relaxed. One cell's values scatter about the glass's. The melts were cooled under a load, which was chosen to bring six trial glasses near their measured densities. So fast a quench leaves more disorder than a real glass has, and the composition may really crystallise or unmix. VASP then calculated the cells in r²SCAN+rVV10 at one k-point, without spin. A cell counts as relaxed if no force is over 0.15 eV/Å. A learned potential proposes how the ions follow a strain or a field, and directions in which it slides are pinned. That can leave one cell's modulus a fifth too high. The moduli are Voigt's averages, an upper bound. Neighbours are counted within 0.4 Å of the sum of their covalent radii but not across four-membered rings, and their means are over the atoms. The mean bond length averages each kind of bond's median. The formation energy is from the elements' crystals and molecules, whose runs had their own cutoff and k-meshes, with no correction. The electrons' responses are plain r²SCAN's. The spectrum is of independent electrons on a finer mesh, with the empty bands raised by HSE06's shift. Tauc's line is fitted where α is 100,000 to 400,000 per cm. The index is at 1550 nm, from that spectrum alone. The index leaves out the defects' absorption, below the Tauc gap or under 0.25 eV in r²SCAN. A nearly gapless cell's index can be a fifth from the others'.", "check_against_measurements": {"summary": "Against measurements on chalcogenide films and glasses, this method's mean error, and its root-mean-square error in a change, were: density 3% low and 4% (32 cases, and 1 with no value); Young's modulus 14% low and 20% (32 cases); index 7% high and 11% (18 cases); dielectric constant κ 4% high and 24% (8 cases, and 2 with no value); Tauc gap 22% low and 29% (27 cases). Over amorphous materials of all sorts, they were 1% high and 2% for 50 bond lengths, and 1% high and 13% for 53 coordination numbers. Between like materials the Tauc gap did no better than predicting no change. There were too few cases to judge dielectric constant κ. No formation energy or thermal conductivity was compared.", "properties": {"density": {"bar": "met", "least_change_taken_as_resolved": "10%"}, "Young's modulus": {"bar": "missed, with an error in a change of 20%, against a bar of 13% and 44% for predicting no change", "least_change_taken_as_resolved": "22%"}, "refractive index": {"bar": "missed, with an error in a change of 11%, against a bar of 3.5% and 22% for predicting no change", "least_change_taken_as_resolved": "13%"}, "mean bond length": {"bar": "missed, with an error in a change of 2.7% among films, against a bar of 2% and 22% for predicting no change", "least_change_taken_as_resolved": "4%"}, "mean coordination number": {"bar": "missed, with an error in a change of 13% (15% among films), against a bar of 10% and 69% for predicting no change", "least_change_taken_as_resolved": "17%"}}, "failed": {"Tauc gap, between like materials": "an error in a change of 29%, against a bar of 9% and 24% for predicting no change"}}, "atoms_in_the_cell": {"As": 26, "Ge": 39, "Te": 35}, "density_g_per_cm3": 5.286, "youngs_modulus_gpa": 26.324, "mean_coordination": 3.08, "mean_bond_length_angstrom": 2.615, "formation_energy_ev_per_atom": 0.082, "static_dielectric_constant": 22.131, "refractive_index": 4.524, "tauc_gap_ev": 0.59, "bulk_modulus_gpa": 23.16, "shear_modulus_gpa": 10.043, "electronic_dielectric_constant": 15.727, "hse06_gap_between_levels_at_gamma_ev": 0.782, "failures": [], "structure_from_the_learned_potential": {"cubic_cell_side_angstrom": 14.191, "positions_angstrom": {"As": [[5.385, 2.493, 11.908], [4.811, 13.668, 13.782], [3.162, 7.797, 11.312], [11.44, 11.873, 3.413], [11.101, 12.424, 1.039], [2.628, 8.117, 1.506], [3.949, 5.529, 10.751], [12.183, 1.109, 12.671], [7.574, 2.19, 9.933], [6.855, 7.595, 12.198], [8.486, 12.036, 12.37], [10.152, 8.67, 13.912], [10.367, 5.847, 11.128], [5.769, 1.01, 8.599], [11.287, 2.996, 9.712], [13.1, 1.453, 10.334], [8.75, 0.201, 13.074], [9.418, 5.747, 8.806], [9.836, 2.236, 1.704], [6.81, 2.577, 5.241], [2.449, 12.074, 2.481], [3.528, 0.831, 12.149], [7.741, 10.611, 2.145], [7.248, 13.037, 2.438], [5.969, 4.327, 6.84], [10.624, 8.225, 4.107]], "Ge": [[10.653, 2.858, 13.564], [8.956, 8.03, 7.653], [9.266, 14.04, 1.265], [0.767, 11.531, 6.382], [6.562, 1.187, 13.625], [9.2, 7.945, 11.733], [12.274, 9.505, 13.094], [4.399, 4.2, 2.621], [0.649, 3.69, 4.188], [12.351, 13.909, 8.597], [1.143, 5.449, 8.374], [12.397, 9.629, 3.096], [9.492, 10.397, 3.852], [3.11, 11.514, 7.509], [1.064, 6.771, 12.198], [6.122, 8.64, 3.806], [4.224, 13.84, 10.086], [0.945, 6.369, 0.568], [9.103, 2.291, 6.113], [6.214, 6.287, 10.246], [3.078, 10.51, 0.678], [0.515, 13.173, 12.809], [1.91, 7.605, 3.943], [9.511, 1.743, 8.519], [2.819, 0.135, 1.39], [4.837, 4.683, 12.937], [13.908, 2.556, 13.985], [2.322, 0.965, 6.135], [6.944, 5.803, 14.003], [6.233, 0.343, 6.18], [9.276, 10.924, 0.249], [0.124, 10.555, 10.322], [4.04, 6.969, 7.195], [11.623, 4.588, 2.387], [11.438, 4.641, 7.86], [7.893, 13.206, 4.886], [12.623, 1.018, 6.415], [7.309, 4.45, 8.955], [6.041, 11.915, 12.541]], "Te": [[1.95, 13.632, 8.874], [13.857, 9.31, 0.946], [12.866, 11.298, 8.016], [13.171, 8.088, 11.078], [5.436, 11.56, 10.016], [2.784, 4.203, 0.345], [6.261, 8.172, 8.414], [12.978, 6.676, 7.833], [8.672, 4.179, 12.294], [4.213, 13.009, 5.437], [8.111, 10.863, 5.989], [12.725, 2.016, 2.244], [2.15, 11.053, 12.493], [10.181, 0.289, 4.855], [7.444, 6.389, 4.618], [13.469, 6.044, 3.692], [9.806, 13.431, 8.923], [12.424, 11.853, 11.927], [14.167, 9.35, 5.056], [4.071, 2.902, 7.978], [9.047, 6.975, 2.39], [0.161, 13.687, 5.003], [0.65, 4.517, 10.897], [12.336, 4.918, 13.929], [0.289, 13.108, 1.336], [3.037, 1.795, 3.51], [2.192, 8.237, 8.904], [9.724, 9.547, 9.775], [5.47, 9.891, 14.05], [2.93, 5.11, 4.753], [0.294, 2.994, 6.884], [3.853, 8.986, 5.367], [5.015, 7.081, 1.828], [6.992, 2.574, 1.537], [10.639, 4.236, 5.405]]}}, "structure_relaxed_by_dft": {"cubic_cell_side_angstrom": 14.268, "positions_angstrom": {"As": [[5.426, 2.564, 11.975], [4.825, 13.778, 13.805], [3.189, 7.92, 11.384], [11.367, 11.916, 3.434], [11.018, 12.418, 1.049], [2.603, 8.132, 1.588], [3.958, 5.631, 10.797], [12.275, 1.088, 12.76], [7.707, 2.431, 10.156], [6.91, 7.658, 12.286], [8.451, 12.068, 12.471], [10.137, 8.709, 14.01], [10.452, 5.898, 11.115], [5.85, 1.085, 8.677], [11.547, 3.122, 9.776], [13.252, 1.486, 10.451], [8.778, 0.151, 13.149], [9.633, 5.685, 8.778], [9.879, 2.177, 1.793], [6.918, 2.688, 5.404], [2.365, 12.147, 2.349], [3.602, 0.885, 12.15], [7.629, 10.719, 2.199], [7.212, 13.16, 2.509], [6.045, 4.438, 6.979], [10.556, 8.247, 4.119]], "Ge": [[10.756, 2.823, 13.717], [9.062, 7.971, 7.763], [9.235, 14.105, 1.29], [0.698, 11.641, 6.427], [6.586, 1.206, 13.69], [9.255, 7.962, 11.805], [12.294, 9.557, 13.238], [4.538, 4.374, 2.516], [0.644, 3.696, 4.283], [12.434, 14.063, 8.673], [1.237, 5.669, 8.515], [12.385, 9.685, 3.19], [9.418, 10.433, 3.866], [3.079, 11.663, 7.507], [1.12, 6.864, 12.31], [6.355, 8.35, 3.778], [4.238, 13.996, 10.048], [0.94, 6.404, 0.588], [9.216, 2.381, 6.32], [6.219, 6.409, 10.311], [2.89, 10.494, 0.597], [0.316, 13.304, 13.043], [2.002, 7.508, 4.079], [9.653, 1.911, 8.734], [2.445, 14.244, 1.003], [4.845, 4.747, 12.981], [13.988, 2.494, 14.176], [2.403, 0.958, 5.567], [6.961, 5.826, 14.033], [6.214, 0.425, 6.254], [9.179, 10.938, 0.279], [0.084, 10.643, 10.433], [4.189, 7.043, 7.249], [11.69, 4.475, 2.504], [12.375, 4.243, 7.687], [7.889, 13.325, 4.961], [12.71, 1.112, 6.482], [7.424, 4.64, 9.063], [5.989, 11.988, 12.587]], "Te": [[1.949, 13.736, 8.866], [13.838, 9.189, 1.039], [12.876, 11.45, 8.074], [13.26, 8.147, 11.243], [5.491, 11.733, 10.026], [2.803, 4.251, 0.333], [6.332, 8.291, 8.489], [13.068, 6.707, 7.956], [8.838, 4.153, 12.284], [4.153, 13.158, 5.334], [8.167, 10.997, 6.081], [12.767, 1.899, 2.325], [2.148, 11.39, 12.5], [10.147, 0.375, 4.92], [7.582, 5.992, 4.407], [13.542, 5.982, 3.756], [9.872, 13.649, 9.081], [12.359, 11.872, 11.999], [0.017, 9.443, 5.039], [4.161, 2.93, 8.012], [9.148, 6.968, 2.269], [0.061, 13.787, 5.011], [0.731, 4.626, 11.008], [12.468, 4.859, 14.096], [0.006, 12.889, 1.467], [2.816, 1.724, 2.977], [2.239, 8.348, 8.946], [9.748, 9.563, 9.822], [5.326, 9.951, 14.064], [3.081, 4.972, 4.754], [0.378, 3.011, 7.143], [4.072, 8.925, 5.285], [5.044, 7.046, 1.702], [7.033, 2.542, 1.573], [10.796, 4.303, 5.552]]}}, "run_times": ["melt and quench on a learned NEP in LAMMPS, and an anneal on PET-MAD-S 1.6, 6 runs (100 atoms): 882 to 932 s each on 4 vCPUs (AMD EPYC).", "r²SCAN+rVV10 relaxation in VASP, 6 runs (100 atoms): 569 to 894 s each on 16 vCPUs (AMD EPYC, Intel Xeon).", "r²SCAN response to a field in VASP, 3 runs (100 atoms): 2,244 to 3,474 s each on 16 vCPUs (AMD EPYC).", "r²SCAN+rVV10 force constants in VASP, 3 runs (100 atoms): 507 to 655 s each on 16 vCPUs (AMD EPYC).", "r²SCAN+rVV10 elastic constants in VASP, 6 runs (100 atoms): 757 to 1,023 s each on 16 vCPUs (AMD EPYC, Intel Xeon).", "HSE06 levels in VASP, 4 runs (100 atoms): 235 to 334 s each on 16 vCPUs (AMD EPYC, Intel Xeon).", "r²SCAN optical spectrum in VASP, 4 runs (100 atoms): 407 to 571 s each on 16 vCPUs (AMD EPYC, Intel Xeon).", "r²SCAN response to a field in VASP, with no result: 88 s on 16 vCPUs (Intel Xeon)."]}